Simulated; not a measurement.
{"formula": "SmCu3Fe4O12", "space_group": "Im-3", "property": "band gap", "method": {"name": "HSE06, without phonons or spin–orbit coupling", "program": "our DFT code", "known_error": "In our tests on 44 magnetic insulators of 3d metals, HSE06 missed the measured gap, mostly an edge of absorption, by 0.7 eV on average, and was usually too wide."}, "notes": ["Whether the gap is direct is judged in the zone of the magnetic cell, which is twice as large as the crystal's primitive cell and folds its bands.", "Real 4f levels can lie within the gap, and absorb light below it.", "The remaining notes are on the crystal's structure and ground state.", "The measured crystal that matches it was made under high pressure, and may be only metastable at normal pressure.", "Sm is calculated as trivalent, with its 4f electrons held in the core, so their moment and levels are left out. Its PAW file is pslibrary's, regenerated with an added f projector that was set by agreement with VASP.", "r²SCAN binds monovalent Cu in oxides too weakly against divalent Cu and the metal, by about 0.1 eV for each Cu atom in our test against measurement. So it makes Cu₂O unstable against CuO and Cu, though the real one is stable. Sm's empty 4f level may really lie below the conduction band, and narrow the gap.", "r²SCAN+U can choose the wrong magnetic order, or give one to a crystal that really has none."], "structure": {"cell": {"a": 7.385}, "sites": [["Sm", "2a", 0, 0, 0], ["Cu", "6b", 0, 0.5, 0.5], ["Fe", "8c", 0.25, 0.25, 0.25], ["O", "24g", 0, 0.1656, 0.31]], "relaxed_in": "r²SCAN+U (U = 2.5 eV on Fe)", "starting_structure": "a measured one from the Crystallography Open Database"}, "values": {"band_gap_eV": 2.09, "gap_type": "direct", "least_direct_gap_eV": 2.09, "sizes_of_the_largest_moments_within_atomic_spheres_μB": {"Fe": 3.98}}, "ground_state": {"method": "r²SCAN+U", "program": "our DFT code", "energy_above_hull_meV_per_atom": 6, "band_gap_eV": 1.0, "magnetic_order_without_4f_moments": "antiferromagnetic"}, "run_times": {"this_property": ["Our DFT code, HSE06 single point with band energies (40 atoms, 3×3×3 k-mesh, bands at 4 k-points, spin-polarised): 5.8 min on 32 vCPUs (AMD EPYC)."]}}